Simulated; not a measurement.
{"formula": "Sc4SiC2Sb", "space_group": "P-6m2", "property": "Bader charges", "method": {"name": "r²SCAN, with Bader's analysis of the density", "program": "our DFT code", "known_error": "In our tests on over 100 crystals, our DFT code's and VASP's mean charges of an element differed by 0.01 e in the median, and by about 0.3 e at most, in perchlorates, where our DFT code's match a calculation with all the electrons."}, "notes": ["A Bader charge is not an oxidation state: in a salt it's usually smaller, and in an alloy it also counts how the atoms share the space.", "Our own script averages the atoms' charges, and gives any maximum of the density on a bond between two like atoms of a non-metal or metalloid to those atoms.", "Electrons between the atoms, as in an electride, count as an atom's unless the density has a maximum there.", "The values leave out spin–orbit coupling."], "values": {"mean_charges_e": {"Sc": 1.66, "Si": -1.27, "C": -2.21, "Sb": -0.97}, "mean_basin_volumes_Å3": {"Sc": 10.5, "Si": 28.1, "C": 17.9, "Sb": 31.8}}, "structure": {"cell": {"a": 3.367, "c": 14.015}, "sites": [["Sc", "2g", 0, 0, 0.3261], ["Sc", "2h", "1/3", "2/3", 0.1523], ["Si", "1a", 0, 0, 0], ["C", "2i", "2/3", "1/3", 0.2442], ["Sb", "1d", "1/3", "2/3", 0.5]], "relaxed_in": "r²SCAN", "starting_structure": "a calculated one from the Open Quantum Materials Database"}, "ground_state": {"method": "r²SCAN", "program": "our DFT code", "energy_above_hull_meV_per_atom": 61, "magnetic_order": "none"}, "run_times": {"this_property": ["Our DFT code, r²SCAN single point with Bader charges (8 atoms, 900 k-points): 17 s on 4 vCPUs (AMD EPYC)."]}}